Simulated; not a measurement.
{"formula": "CsSn2VBr8", "space_group": "P-1", "property": "magnetic ground state among collinear orders", "method": {"name": "r²SCAN+U+rVV10 (U = 1 eV on V)", "program": "dft", "known_error": "On oxides and halides with a U in our tests, it told rightly whether a magnet has a net moment or is an antiferromagnet in 158 of 184, missed measured ordered moments by 0.3 μB on average, and gave an order to 10 of 11 that really have none. Its competing phases and elements may have used any of our builds. Put on one zero, their energies agreed within 0.13 meV per atom in nine of ten, but about one magnetic run in fifty ended in another state."}, "notes": ["The moments are spins alone, and a site's is that within a sphere whose radius is about 0.4 of its atom's shortest bond.", "The values with spin–orbit coupling rest on a further run, with no atom moved and the spins started along c. All the others leave it out.", "In our tests on five chlorides and bromides, the gap in r²SCAN with a U was up to 1.5 eV too narrow."], "caution": "Some of these results are doubtful; see the notes after them.", "structure": {"cell": {"a": 7.165, "b": 6.906, "c": 8.45, "alpha": 72.85, "beta": 88.9, "gamma": 90.33}, "sites": [["Cs", "1a", 0, 0, 0], ["Sn", "2i", 0.4439, 0.4873, 0.2589], ["V", "1g", 0, 0.5, 0.5], ["Br", "2i", 0.0578, 0.4144, 0.2218], ["Br", "2i", 0.246, 0.778, 0.4043], ["Br", "2i", 0.248, 0.2476, 0.6277], ["Br", "2i", 0.46, 0.7741, 0.9544]], "relaxed_in": "r²SCAN+U+rVV10 (U = 1 eV on V)", "starting_structure": "a calculated one from the Alexandria database"}, "values": {"magnetic_order": "ferromagnetic", "kind_of_order_is_decided_in_this_method": false, "net_moment_μB_per_formula_unit": 2.0, "magnetisation_T": 0.058, "site_moments_μB": {"V": 1.87}, "with_spin_orbit": {"sizes_of_spin_moments_μB": {"V": 1.87}, "net_spin_moment_μB_per_formula_unit": 2.0}, "without_it_on_the_same_k_points": {"sizes_of_spin_moments_μB": {"V": 1.87}, "net_spin_moment_μB_per_formula_unit": 2.0}, "list_of_orders": [{"order": "spins opposed in none of the V–V pairs at 6.91 Å, all at 7.16 Å and none at 8.45 Å", "energy_meV_per_magnetic_atom": -0.1}, {"order": "spins opposed in none of the V–V pairs at 6.91 Å, all at 7.16 Å and all at 8.45 Å", "energy_meV_per_magnetic_atom": 0.0}, {"order": "parallel spins", "energy_meV_per_magnetic_atom": 0}, {"order": "spins opposed in none of the V–V pairs at 6.91 Å, none at 7.16 Å and all at 8.45 Å", "energy_meV_per_magnetic_atom": 0.0}, {"order": "spins opposed in all of the V–V pairs at 6.91 Å, all at 7.16 Å and none at 8.45 Å", "energy_meV_per_magnetic_atom": 0.1}]}, "ground_state": {"method": "r²SCAN+U+rVV10", "program": "dft", "energy_above_hull_meV_per_atom": 43}, "notes_on_the_results": {"notes": ["By their coarse meshes of k-points, the list's energies can be several meV off.", "The lowest orders that were compared lie within 1 meV per magnetic atom of each other, so in this method the crystal would order only below about 10 K, if at all, unless other pairs of spins couple more strongly.", "The magnetic order is undecided, since the lowest states are too close to rank with confidence. One of them has opposed spins and no net moment, and the values are for another.", "No state is clearly lower than this one, of those found from 13 collinear starts. The list's distances and energies, per V, are from rougher runs with fewer k-points, on the structure relaxed from parallel spins. With the full k-points, and relaxed only where that promised a gain, the best other state lies 0.1 meV per V lower. That is so slight that parallel spins are shown by convention. The gap depends on the order: in r²SCAN+U+rVV10 and on the same k-points, another state, with opposed spins and no net moment, has a gap that is 0.12 eV wider. The list leaves out further states, from +0.2 up.", "The electrons with a U may settle in several states, and this is the lowest that a search found in this cell."]}}